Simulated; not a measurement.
{"formula": "VF4", "space_group": "P2_1/c", "property": "surface energy and band edges", "of": {"face": "(3 1 -1)", "termination": "F (out of V2F2), with 2 F at 0.42 Å, F at 1.44 Å, V2F (out of V2F2) at 1.66 Å and F at 1.93 Å beneath it as cut"}, "method": {"name": "r²SCAN+U+rVV10 (U = 1 eV on V) on a slab, with HSE06 for the band edges that are marked so", "program": "dft", "known_error": "Magnets with a gap are untested, and on ten faces of other crystals ionisation energies were on average 0.8 eV too low in r²SCAN and 0.4 eV off in HSE06, and up to 1.7 and 1.1 too low. No slab in those tests had a U."}, "notes": ["The slab was started in the crystal's magnetic order, and no other was tried at the face.", "The band edges are the crystal's own, and leave out the face's states in the gap.", "Layers, chains or molecules can stay where the learned potential left them, with forces under the limit, so the outer atoms' moves are unsure.", "The moments are sizes, for each element's outermost atoms, however deep those lie. Each is within a sphere whose radius is about 0.4 of its atom's shortest bond, so a change in that bond at the face changes the value by that alone.", "The cut isn't flat, but goes round some atoms.", "The cut breaks 2.7 V–F (1.93 Å) bonds per nm², for the two new faces together.", "In the slab's middle, the orbitals that have a U started from the crystal's own filling. Near its faces they went on from a thinner slab's, which had started from that too. The free atoms were slightly shaken. The outer ions' other fillings weren't searched, and one may lie lower.", "The slab is bare and stoichiometric. A learned potential (PET-OMat) chose its cut and starting positions, from which r²SCAN+U+rVV10 relaxed it, with its middle held. A reconstruction may have been missed.", "The remaining notes are on the crystal's structure and ground state.", "In our tests on five chlorides and bromides, the gap in r²SCAN with a U was up to 1.5 eV too narrow. We have tested no fluoride, whose gap may be several eV too narrow.", "r²SCAN+U+rVV10 can choose the wrong magnetic order, or give one to a crystal that really has none.", "A U can give moments to a compound with one d electron that really has none, as it does the metal SrVO₃, and VO₂, whose ions really pair."], "caution": "Some of these results are doubtful; see the notes after them.", "structure": {"cell": {"a": 5.201, "b": 4.931, "c": 5.333, "beta": 118.1}, "sites": [["V", "2a", 0, 0, 0], ["F", "4e", 0.1055, 0.1879, 0.3516], ["F", "4e", 0.3507, 0.625, 0.6357]], "relaxed_in": "r²SCAN+U+rVV10 (U = 1 eV on V)", "starting_structure": "a measured one from the Crystallography Open Database", "slab": {"atoms": 110, "thickness_A": 17.8, "surface_cell": {"a": 7.26, "b": 10.62, "gamma": 104.6}}}, "values": {"surface_energy_J_per_m2": 0.32, "ionisation_energy_eV": 8.98, "electron_affinity_eV": 6.87, "ionisation_energy_hse06_eV": 10.45, "electron_affinity_hse06_eV": 6.43, "gap_at_face_eV": 1.03, "filled_surface_states_above_valence_top_eV": 1.09, "tensile_surface_stress_averaged_over_directions_N_per_m": -0.1, "outer_atoms_move_out_from_slab_middle_A": {"F": -0.17}, "moment_within_spheres_of_topmost_atoms_μB": {"V": 0.73}, "their_moment_within_spheres_in_the_crystal_μB": {"V": 0.75}}, "ground_state": {"method": "r²SCAN+U+rVV10", "program": "dft", "energy_above_hull_meV_per_atom": 0, "magnetic_order": "antiferromagnetic"}, "notes_on_the_results": {"notes": ["Relaxing moves F atoms by up to 1.0 Å, so the values are of a face that has rearranged, and may no longer end as it was cut.", "In HSE06 the crystal and the slab may have their open shells in different states, so its band edges are less sure.", "The remaining notes are on the crystal's structure and ground state.", "Its volume ends 6% smaller than in the measured structure from which it began. The calculation leaves out thermal and zero-point expansion."]}, "run_times": {"this_property": ["The learned potential PET-OMat, first guess at the structure, which DFT may not use (10 atoms): 10 s on 4 vCPUs (AMD EPYC).", "The learned potential PET-OMat, screening and relaxations of candidate slabs, 3 runs (at most 96 atoms): from 57 s (1 face) to 3.5 min (14 faces) on 16 vCPUs (Intel Xeon), summing to 6.4 min.", "r²SCAN+U+rVV10 relaxation in a fixed cell, 9 runs (spin-polarised): from 13 s (10 atoms, 90 k-points, 5 steps) to 4.6 min (70 atoms, 6 k-points, cell with vacuum, 8 steps) on 16 vCPUs (AMD EPYC), summing to 16 min.", "r²SCAN+U+rVV10 single point, 13 runs (spin-polarised): from 6 s (10 atoms, 150 k-points) to 2.1 min (70 atoms, 18 k-points, cell with vacuum) on 16 vCPUs (AMD EPYC), summing to 9.1 min.", "r²SCAN+U+rVV10 single point with band energies, 3 runs (spin-polarised, cell with vacuum): from 1.9 min (50 atoms, 20 k-points, bands at 38 k-points) to 5.1 min (110 atoms, 6 k-points, bands at 17 k-points) on 16 vCPUs (AMD EPYC), summing to 11 min.", "r²SCAN+U+rVV10 single point with band energies (10 atoms, 64 k-points, bands at 1 k-point, spin-polarised): 13 s on 4 vCPUs (AMD EPYC).", "HSE06 single point with band energies (10 atoms, 64 k-points, bands at 3 k-points, spin-polarised): 32 s on 16 vCPUs (AMD EPYC).", "HSE06 single point, 2 runs (spin-polarised, cell with vacuum): 7.7 min (30 atoms, 9 k-points) and 62 min (50 atoms, 8 k-points) on 16 vCPUs (AMD EPYC).", "HSE06 single point (70 atoms, 4 k-points, spin-polarised, cell with vacuum): 65 min on 32 vCPUs (AMD EPYC).", "Together these used 65 vCPU-hours.", "These runs were for 3 cuts of its faces together."]}}